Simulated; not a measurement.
{"material": "amorphous Si₀.₆Al₀.₄O₁.₅₄N₀.₁₇ on 4H-SiC", "family": "amorphous insulators on GaN and silicon carbide", "design": {"channel": "4H-SiC", "host": "Si", "guest": "Al", "share": 0.4, "nitrogen": 0.1}, "what": "one cell of amorphous Si₀.₆Al₀.₄O₁.₅₄N₀.₁₇", "formula": "Al18N8O69Si27", "method": "Quenched from the melt with the learned potential PET-MAD, which also gave the vibrations, and relaxed with its cell in r²SCAN (our DFT code). The gap with vibrations is from one snapshot, so its difference from the gap at rest is noisy. A gap is at Γ. It passes over one filled level for every 20 anions, and up to as many empty ones that are spread over fewer than ten atoms. The optical permittivity is from r²SCAN in VASP.", "check_against_measurements": {"summary": "Barriers for holes were compared with 18 photoemission values from three groups, mostly of simple oxides on GaN. A change of insulator within one group's values was 0.63 eV off, against 1.03 eV for predicting no change, but among the metal oxides alone it was hardly better than predicting no change. Barriers for electrons failed the same check (1.6 eV off, no better than no change), and oxynitrides, the interface's own dipole and the other properties are unchecked.", "properties": {"barrier for holes": {"bar": "missed, with an error in a change of 0.63 eV, where 0.5 was allowed and predicting no change gives 1.03", "least_change_taken_as_resolved": "0.65 eV"}}, "failed": {"barrier for electrons": "an error in a change of 1.63 eV, against a bar of 0.50 and 1.60 for predicting no change"}}, "known_limit": "Against 12 measured cases on GaN and SiC, ten of this method's conduction edges were within about 0.8 eV, as often high as low. MgO's was about 3 eV too low, and that of an oxide of Al and Ti 1.5 eV too high. So a change in the barrier for electrons between insulators was no better than predicting none.", "caveats": ["By our own rule, a cell is partly crystallised if its cations' strongest Bragg peak is over half a perfect crystal's. Glassy ones have 0.15 to 0.4 of it, and some lie between.", "The hybrid's gaps of these glasses can miss those of real films by about 2 eV either way. Silica's is 9.9 eV against a measured 8.9 (Afanas'ev and Stesmans, 2000), and MgO's barriers on GaN are 2.3 eV for holes and 0.1 for electrons, against a measured 1.2 and 2.8 (Supardan and colleagues, 2019)."], "quench_ps": 13.8, "partly_crystallised": false, "density_g_cm3": 2.463, "optical_permittivity_zz": 2.459, "gap_ev": {"r2scan": 4.628, "hse06": 5.606, "dielectric_dependent_pbe0": 7.833, "dielectric_dependent_pbe0_with_vibrations": 7.688}, "cations": {"Al": {"anions_around": 4.222, "median_bond_angstrom": 1.805}, "Si": {"anions_around": 4.037, "median_bond_angstrom": 1.626}}, "largest_force_left_ev_angstrom": 0.048, "structure_from_learned_potential": {"lattice_angstrom": [[11.907, 0.0, 0.0], [0.0, 11.907, 0.0], [0.0, 0.0, 11.907]], "sites_fractional": [["O", 0.2352, 0.6959, 0.1163], ["O", 0.9693, 0.5485, 0.53], ["O", 0.427, 0.6099, 0.1099], ["O", 0.6489, 0.1586, 0.7612], ["Al", 0.4721, 0.5683, 0.2515], ["O", 0.9682, 0.3205, 0.5515], ["Si", 0.2571, 0.3671, 0.5897], ["O", 0.9887, 0.4231, 0.3522], ["Al", 0.4391, 0.3197, 0.4093], ["N", 0.3642, 0.9338, 0.3849], ["O", 0.5709, 0.0338, 0.4257], ["O", 0.6154, 0.6057, 0.2418], ["Si", 0.7383, 0.4583, 0.726], ["O", 0.8705, 0.1222, 0.726], ["Al", 0.542, 0.9176, 0.1749], ["O", 0.2557, 0.0192, 0.5877], ["Al", 0.4079, 0.7981, 0.448], ["Al", 0.137, 0.7162, 0.7552], ["Al", 0.1514, 0.9318, 0.8225], ["Al", 0.2566, 0.1328, 0.4856], ["Si", 0.6163, 0.9374, 0.5095], ["O", 0.7937, 0.3497, 0.4129], ["Si", 0.0225, 0.4293, 0.4961], ["Si", 0.8575, 0.3924, 0.2972], ["O", 0.061, 0.8433, 0.1066], ["Al", 0.2922, 0.1222, 0.716], ["Si", 0.7995, 0.8723, 0.8785], ["O", 0.7473, 0.9885, 0.94], ["Al", 0.01, 0.7751, 0.9821], ["O", 0.2621, 0.4164, 0.7132], ["O", 0.3449, 0.1241, 0.0221], ["Si", 0.6219, 0.9336, 0.9267], ["O", 0.5505, 0.4379, 0.0233], ["O", 0.8649, 0.9044, 0.7658], ["O", 0.3923, 0.1654, 0.4184], ["O", 0.0548, 0.9867, 0.2807], ["Si", 0.8706, 0.8615, 0.5112], ["Al", 0.4165, 0.4859, 0.007], ["N", 0.7503, 0.2166, 0.5665], ["O", 0.2511, 0.6336, 0.7463], ["O", 0.0718, 0.6194, 0.2503], ["O", 0.0405, 0.4172, 0.1081], ["Si", 0.7399, 0.5993, 0.1783], ["Si", 0.9365, 0.0038, 0.7073], ["N", 0.914, 0.84, 0.371], ["O", 0.8031, 0.3293, 0.7712], ["O", 0.8055, 0.5045, 0.2498], ["O", 0.3653, 0.3842, 0.5123], ["O", 0.8737, 0.7964, 0.9562], ["O", 0.0405, 0.6453, 0.0438], ["O", 0.8155, 0.7127, 0.1896], ["Al", 0.6012, 0.7321, 0.3556], ["Si", 0.3601, 0.7299, 0.0815], ["O", 0.9386, 0.2508, 0.9663], ["O", 0.9349, 0.1489, 0.3807], ["O", 0.871, 0.3, 0.205], ["N", 0.0563, 0.1571, 0.1703], ["O", 0.3818, 0.5132, 0.8732], ["N", 0.2968, 0.9882, 0.839], ["O", 0.0137, 0.651, 0.7239], ["Si", 0.0472, 0.1263, 0.3087], ["Si", 0.3133, 0.3666, 0.205], ["Si", 0.7858, 0.7921, 0.2996], ["N", 0.4695, 0.0555, 0.2206], ["Si", 0.6694, 0.4663, 0.9722], ["O", 0.1537, 0.1491, 0.389], ["Al", 0.0844, 0.4757, 0.2392], ["O", 0.4547, 0.6787, 0.3579], ["O", 0.4248, 0.421, 0.2817], ["N", 0.652, 0.8514, 0.2636], ["O", 0.5915, 0.9826, 0.6334], ["O", 0.1387, 0.0303, 0.9793], ["O", 0.3208, 0.4069, 0.0797], ["O", 0.937, 0.9643, 0.5759], ["O", 0.1163, 0.8866, 0.474], ["O", 0.747, 0.9152, 0.4992], ["Si", 0.7649, 0.201, 0.7053], ["Si", 0.263, 0.5151, 0.8097], ["Si", 0.4512, 0.0464, 0.3624], ["Si", 0.109, 0.7145, 0.1611], ["O", 0.398, 0.8217, 0.18], ["O", 0.58, 0.3212, 0.4318], ["O", 0.7396, 0.7062, 0.3968], ["Al", 0.9801, 0.2715, 0.1072], ["Si", 0.9216, 0.6277, 0.6316], ["O", 0.6681, 0.4938, 0.8354], ["Al", 0.8796, 0.2278, 0.4847], ["O", 0.2338, 0.1926, 0.8347], ["O", 0.1613, 0.4989, 0.8977], ["Al", 0.4099, 0.9153, 0.9185], ["O", 0.6724, 0.4197, 0.6124], ["O", 0.0561, 0.0232, 0.7614], ["O", 0.2079, 0.4107, 0.2735], ["Al", 0.0461, 0.5052, 0.9823], ["Si", 0.2156, 0.8855, 0.5688], ["O", 0.3282, 0.2312, 0.2146], ["Al", 0.2896, 0.8913, 0.2601], ["O", 0.748, 0.3556, 0.9812], ["N", 0.5273, 0.9231, 0.0253], ["Si", 0.0543, 0.8711, 0.3547], ["O", 0.1594, 0.807, 0.2821], ["O", 0.3648, 0.7797, 0.9578], ["O", 0.5511, 0.8171, 0.4856], ["O", 0.7251, 0.5671, 0.0475], ["Si", 0.2496, 0.096, 0.9262], ["O", 0.6727, 0.821, 0.8609], ["O", 0.927, 0.4646, 0.9039], ["O", 0.8783, 0.7466, 0.5822], ["Si", 0.8643, 0.3467, 0.9121], ["O", 0.4368, 0.1363, 0.6935], ["O", 0.251, 0.0112, 0.1788], ["Si", 0.5482, 0.0723, 0.7243], ["Al", 0.1032, 0.0137, 0.1249], ["O", 0.3047, 0.7873, 0.5457], ["O", 0.8208, 0.556, 0.6897], ["O", 0.1546, 0.4236, 0.5166], ["Si", 0.6866, 0.3298, 0.5087], ["O", 0.53, 0.9881, 0.8331], ["O", 0.1074, 0.8015, 0.8779], ["O", 0.1623, 0.8484, 0.6884], ["O", 0.2443, 0.2271, 0.6017], ["Si", 0.3542, 0.1095, 0.1571]]}, "structure_after_r2scan": {"lattice_angstrom": [[12.068, -0.159, -0.157], [-0.159, 11.504, -0.154], [-0.157, -0.154, 11.952]], "sites_fractional": [["O", 0.236, 0.6907, 0.1196], ["O", 0.9588, 0.5427, 0.5282], ["O", 0.4259, 0.6049, 0.1084], ["O", 0.6527, 0.1661, 0.7608], ["Al", 0.4707, 0.5669, 0.2498], ["O", 0.9683, 0.3112, 0.547], ["Si", 0.2551, 0.3736, 0.5858], ["O", 0.9857, 0.4174, 0.3488], ["Al", 0.4365, 0.3237, 0.4115], ["N", 0.3648, 0.9309, 0.3893], ["O", 0.5702, 0.0395, 0.4365], ["O", 0.6125, 0.6004, 0.2411], ["Si", 0.7361, 0.4618, 0.7232], ["O", 0.8727, 0.1302, 0.7277], ["Al", 0.5448, 0.9193, 0.1776], ["O", 0.2571, 0.0192, 0.5886], ["Al", 0.409, 0.7941, 0.4535], ["Al", 0.1347, 0.7174, 0.7577], ["Al", 0.1531, 0.9394, 0.825], ["Al", 0.2554, 0.132, 0.4854], ["Si", 0.6205, 0.9407, 0.5152], ["O", 0.7914, 0.3393, 0.4061], ["Si", 0.0192, 0.4248, 0.4934], ["Si", 0.8538, 0.3847, 0.2925], ["O", 0.0695, 0.848, 0.1043], ["Al", 0.2993, 0.128, 0.7171], ["Si", 0.801, 0.8828, 0.88], ["O", 0.7484, 0.0021, 0.9399], ["Al", 0.01, 0.7791, 0.98], ["O", 0.2605, 0.4235, 0.7099], ["O", 0.3572, 0.1224, 0.028], ["Si", 0.625, 0.938, 0.9299], ["O", 0.5458, 0.4224, 0.011], ["O", 0.8652, 0.9099, 0.7672], ["O", 0.3902, 0.1667, 0.4233], ["O", 0.0634, 0.9835, 0.2833], ["Si", 0.8721, 0.8669, 0.5104], ["Al", 0.415, 0.475, 0.007], ["N", 0.7486, 0.2081, 0.5602], ["O", 0.2512, 0.6423, 0.7575], ["O", 0.0638, 0.6179, 0.2438], ["O", 0.0402, 0.4112, 0.1035], ["Si", 0.7338, 0.5943, 0.1781], ["Si", 0.9394, 0.0109, 0.7105], ["N", 0.9132, 0.8442, 0.3717], ["O", 0.8041, 0.335, 0.7648], ["O", 0.7996, 0.4987, 0.2486], ["O", 0.3605, 0.3934, 0.5089], ["O", 0.8772, 0.8133, 0.9617], ["O", 0.0416, 0.6465, 0.0394], ["O", 0.8101, 0.7128, 0.1903], ["Al", 0.6012, 0.7333, 0.3583], ["Si", 0.3588, 0.7269, 0.0819], ["O", 0.9311, 0.244, 0.9598], ["O", 0.9331, 0.1417, 0.3718], ["O", 0.8678, 0.2923, 0.1959], ["N", 0.0559, 0.1542, 0.1688], ["O", 0.3775, 0.515, 0.8785], ["N", 0.3012, 0.9917, 0.8384], ["O", 0.015, 0.6448, 0.7213], ["Si", 0.0473, 0.1258, 0.3068], ["Si", 0.3085, 0.3649, 0.2061], ["Si", 0.7831, 0.7949, 0.3008], ["N", 0.4719, 0.057, 0.2291], ["Si", 0.663, 0.4583, 0.965], ["O", 0.1514, 0.1576, 0.3915], ["Al", 0.0803, 0.4705, 0.2377], ["O", 0.4553, 0.6758, 0.3581], ["O", 0.4212, 0.4209, 0.283], ["N", 0.6524, 0.8546, 0.2677], ["O", 0.5962, 0.979, 0.6414], ["O", 0.1496, 0.0379, 0.9781], ["O", 0.3196, 0.3961, 0.0796], ["O", 0.9406, 0.9745, 0.5775], ["O", 0.116, 0.8768, 0.4773], ["O", 0.7498, 0.9218, 0.5032], ["Si", 0.7655, 0.2018, 0.6996], ["Si", 0.2605, 0.5181, 0.8135], ["Si", 0.4523, 0.0471, 0.3695], ["Si", 0.1106, 0.7137, 0.159], ["O", 0.4011, 0.8211, 0.1821], ["O", 0.5772, 0.3204, 0.4283], ["O", 0.7385, 0.7071, 0.3975], ["Al", 0.9748, 0.2629, 0.1015], ["Si", 0.9191, 0.628, 0.6299], ["O", 0.6641, 0.4926, 0.8307], ["Al", 0.876, 0.2155, 0.4792], ["O", 0.2519, 0.2043, 0.8391], ["O", 0.159, 0.4946, 0.8963], ["Al", 0.4128, 0.919, 0.9213], ["O", 0.6748, 0.4181, 0.6063], ["O", 0.0589, 0.0318, 0.7651], ["O", 0.2065, 0.4152, 0.2706], ["Al", 0.0474, 0.5005, 0.9805], ["Si", 0.2167, 0.8803, 0.5717], ["O", 0.3216, 0.2268, 0.2219], ["Al", 0.2912, 0.8853, 0.2619], ["O", 0.7436, 0.3483, 0.9713], ["N", 0.5336, 0.9235, 0.0276], ["Si", 0.0547, 0.8673, 0.3562], ["O", 0.159, 0.8022, 0.2828], ["O", 0.3595, 0.7824, 0.962], ["O", 0.5533, 0.8162, 0.4877], ["O", 0.7164, 0.5624, 0.0467], ["Si", 0.2617, 0.1034, 0.928], ["O", 0.6762, 0.8235, 0.8624], ["O", 0.924, 0.4665, 0.9054], ["O", 0.8829, 0.7508, 0.5811], ["Si", 0.86, 0.3444, 0.9084], ["O", 0.4416, 0.138, 0.6929], ["O", 0.2551, 0.0054, 0.1782], ["Si", 0.5505, 0.0745, 0.728], ["Al", 0.1105, 0.0121, 0.1217], ["O", 0.3065, 0.7825, 0.5489], ["O", 0.8155, 0.5666, 0.6915], ["O", 0.1505, 0.4277, 0.5147], ["Si", 0.6873, 0.3239, 0.5018], ["O", 0.5315, 0.993, 0.8381], ["O", 0.1037, 0.8067, 0.8774], ["O", 0.1618, 0.8495, 0.6894], ["O", 0.247, 0.2301, 0.6022], ["Si", 0.3585, 0.1063, 0.1623]]}, "run_times": ["r²SCAN and HSE06 on the channel's crystal in our DFT code (8 atoms): 8 s on 16 vCPUs (Intel Xeon).", "melt, quench and vibrations of the glass with PET-MAD, 6 runs (122 atoms): 3,260 to 3,949 s each on 4 vCPUs (AMD EPYC).", "r²SCAN relaxation of the glass in our DFT code, 6 runs (122 atoms): 110 to 464 s each on 16 vCPUs (AMD EPYC, Intel Xeon).", "levels of the glass in our DFT code, once with HSE06 and twice with dielectric-dependent PBE0, 6 runs (122 atoms): 209 to 330 s each on 16 vCPUs (AMD EPYC, Intel Xeon).", "melt and quench of the insulator on the channel with PET-MAD, 10 runs (288 atoms): 616 to 1,134 s each on 16 vCPUs (Intel Xeon).", "r²SCAN relaxation of the stack in our DFT code, 10 runs (384 atoms): 142 to 555 s each on 16 vCPUs (AMD EPYC, Intel Xeon)."]}